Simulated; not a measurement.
{"formula": "BaSnO3", "space_group": "P2_1/c", "property": "band gap", "method": {"name": "HSE06, without phonons or spin–orbit coupling, but for the values that name the coupling", "program": "dft", "known_error": "In our tests on crystals other than halides to which it gave 4 to 6 eV, HSE06 missed 14 measured band gaps by 0.4 eV on average, nearly always too narrow, and 28 edges of absorption by as much, either way."}, "notes": ["The change that spin–orbit coupling makes to the gap is from HSE06 made self-consistent with it."], "values": {"band_gap_eV": 4.1, "gap_type": "direct", "valence_top_at": "Γ", "conduction_bottom_at": "Γ", "least_direct_gap_eV": 4.1, "band_gap_with_spin_orbit_eV": 4.09, "least_direct_gap_with_spin_orbit_eV": 4.09}, "measured": ["Measured on BaSnO3 (perovskite, Pm-3m): band gap 3.1 eV.", "Measured on BaSnO3 (Pm-3m): smallest direct gap 3.5 eV (single crystal, onset of direct absorption, approximate, ellipsometry).", "Measured on BaSnO3 (cubic perovskite, Pm-3m): smallest direct gap 3.1 eV (single crystal, optical transmission).", "Measured on BaSnO3 (cubic perovskite, Pm-3m): smallest direct gap 3.57 eV (single crystal, 300 K, STEM-EELS)."], "structure": {"cell": {"a": 7.076, "b": 5.537, "c": 7.797, "beta": 97.66}, "sites": [["Ba", "4e", 0.1207, 0.2304, 0.1743], ["Sn", "4e", 0.4173, 0.7428, 0.5722], ["O", "4e", 0.1456, 0.6876, 0.0939], ["O", "4e", 0.3254, 0.0788, 0.9463], ["O", "4e", 0.4466, 0.5674, 0.8327]], "relaxed_in": "r²SCAN", "starting_structure": "a calculated one from the Alexandria database"}, "ground_state": {"method": "r²SCAN", "program": "dft", "energy_above_hull_meV_per_atom": 118, "band_gap_eV": 3.13, "band_gap_with_spin_orbit_eV": 3.12, "magnetic_order": "none"}, "notes_on_the_results": {"notes": ["The remaining notes are on the crystal's structure and ground state.", "The crystal lies 118 meV per atom above another structure of this formula, a measured one (COD 1538370) in space group Pm-3m."]}, "run_times": {"this_property": ["HSE06 single point with band energies (20 atoms, 24 k-points, bands at 5 k-points): 22 s on 16 vCPUs (AMD EPYC).", "HSE06 single point (20 atoms, 18 k-points): 12 s on 16 vCPUs (AMD EPYC).", "HSE06+SOC single point (20 atoms, 18 k-points): 90 s on 16 vCPUs (AMD EPYC).", "Together these used 33 vCPU-minutes."]}}